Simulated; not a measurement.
{"material": "amorphous As₁₉Ge₉S₇₂", "nominal_atomic_percent": {"As": 19.0, "Ge": 9.0, "S": 72.0}, "how_its_cells_were_made": "A learned potential (a NEP) cooled 6 melts of about 100 atoms (starting temperature 1200 K) at 0.7 K/ps, under 0.3 GPa, and another, PET-MAD, annealed them. VASP, in r²SCAN+rVV10 without spin, then relaxed each glass's atoms and volume at 0 K. The melts were cooled under a load, which was chosen to bring six trial glasses near their measured densities. So fast a quench leaves more disorder than a real glass has, and the composition may really crystallise or unmix.", "cell": "Number 6 of 6. One cell's values scatter about the glass's.", "atoms_in_the_cell": {"As": 20, "Ge": 9, "S": 74}, "structure": {"method": "A learned potential's quench, last relaxed in r²SCAN+rVV10 by our DFT code.", "cubic_cell_side_angstrom": 14.009, "positions_angstrom": {"As": [[1.36, 13.57, 1.75], [4.57, 9.59, 7.15], [11.88, 7.6, 11.37], [1.95, 0.26, 8.36], [8.85, 3.98, 3.24], [4.89, 13.13, 6.97], [8.36, 0.89, 4.85], [13.4, 11.36, 3.63], [11.43, 11.02, 12.26], [6.44, 4.77, 5.54], [2.7, 10.07, 11.76], [13.72, 3.9, 0.61], [8.0, 10.71, 6.56], [6.71, 4.53, 11.57], [5.41, 8.24, 0.63], [7.58, 9.39, 2.62], [11.82, 1.66, 12.64], [4.07, 12.77, 13.7], [1.99, 9.07, 4.44], [8.2, 11.96, 11.16]], "Ge": [[4.94, 1.72, 4.55], [0.16, 7.24, 1.83], [6.25, 8.04, 11.27], [11.21, 8.71, 0.66], [13.98, 2.49, 8.55], [3.0, 3.57, 13.02], [11.64, 5.35, 8.42], [3.27, 6.43, 12.2], [11.0, 6.17, 3.03]], "S": [[7.7, 12.91, 9.05], [7.13, 8.33, 4.63], [8.61, 0.86, 0.41], [11.53, 8.6, 7.73], [2.17, 11.55, 13.4], [9.13, 12.93, 3.96], [2.07, 4.75, 11.35], [4.4, 1.95, 12.33], [13.38, 9.17, 0.99], [10.66, 2.37, 9.1], [14.01, 10.87, 8.13], [7.47, 7.57, 1.26], [2.71, 8.35, 7.68], [12.15, 1.2, 8.29], [5.04, 5.62, 3.91], [3.64, 13.68, 1.71], [13.3, 12.88, 5.35], [10.33, 3.75, 7.59], [10.84, 6.98, 13.32], [4.18, 0.49, 8.63], [13.09, 0.39, 3.97], [7.07, 13.58, 13.93], [9.75, 5.51, 4.72], [10.64, 9.46, 10.8], [10.01, 2.15, 3.92], [7.57, 5.86, 8.45], [11.87, 1.27, 0.91], [1.59, 2.64, 0.42], [5.86, 6.06, 7.34], [8.54, 3.47, 12.44], [12.77, 3.67, 12.55], [8.82, 8.76, 5.71], [10.28, 12.76, 11.41], [10.55, 6.14, 10.21], [4.19, 5.28, 13.9], [10.4, 8.29, 2.69], [10.26, 4.67, 1.57], [7.87, 2.77, 0.29], [4.5, 6.96, 10.44], [2.18, 7.68, 2.62], [3.76, 13.96, 5.18], [10.0, 11.5, 7.17], [1.34, 1.94, 6.89], [3.31, 11.47, 7.06], [6.98, 13.73, 11.88], [12.43, 13.35, 0.26], [7.67, 6.54, 12.05], [0.45, 9.92, 11.23], [3.17, 0.29, 12.25], [0.39, 5.97, 0.0], [5.89, 9.61, 12.8], [2.35, 7.35, 5.93], [11.84, 6.87, 6.75], [0.94, 1.08, 3.43], [5.33, 10.29, 9.18], [7.53, 4.08, 9.45], [10.11, 10.55, 0.1], [1.54, 11.71, 3.05], [13.79, 9.4, 4.74], [9.38, 13.31, 8.03], [13.72, 4.66, 8.89], [1.21, 1.53, 10.14], [13.18, 6.09, 3.47], [7.5, 11.88, 4.58], [7.03, 9.16, 9.47], [3.74, 2.79, 2.98], [13.55, 0.08, 12.63], [3.33, 4.52, 4.03], [13.6, 8.94, 8.2], [13.92, 11.56, 10.2], [6.74, 1.27, 3.31], [5.37, 9.9, 2.16], [5.26, 3.01, 6.33], [2.32, 8.25, 13.08]]}}, "density": {"method": "The volume that VASP's r²SCAN+rVV10 gave after the learned potential's quench.", "known_error": "It was about 4% under the measured density in 32 chalcogenide glasses and films.", "g_per_cm3": 2.73}, "thermal_conductivity": {"method": "Calculated by the harmonic theory of Allen and Feldman, in r²SCAN+rVV10 without spin, by our plane-wave PAW DFT code. That relaxed the cell's atoms again at its volume, to 0.003 eV/Å, and found its force constants by perturbation theory, at 300 eV and Γ. They were interpolated to 4×4×4 wavevectors, with the long-ranged forces of the Born charges. A mode's diffusivity sums its couplings to the others by the heat flux, and we gave that sum's delta function a Gaussian's standard deviation of 0.57 meV, which is four spacings of the lower half of the modes. The modes have Bose–Einstein statistics, and the structure is frozen at every temperature. Anharmonicity, the long free paths of sound waves, any electrons' heat and a film's interfaces are left out.", "known_error": "It usually reads low, and it failed its check on changes. For about 35 chalcogenide glasses and films at room temperature, it gave a median of about 0.75 of the measured value, and 0.6 to 1.15 for eight in ten. Most bulk selenides read about 0.7, as did Ge₂Sb₂Te₅, the best-measured film, while one laboratory's films and two Te-rich glasses mostly read high. It followed the changes among bulk Ge–Ga–Se glasses, but among like tellurides it did worse than assuming none. Other temperatures are unchecked, and many such glasses soften or crystallise below 600 K.", "at_300_k_w_per_m_k": 0.193, "along_x_y_and_z_at_300_k_w_per_m_k": [0.151, 0.251, 0.178], "by_temperature_w_per_m_k": {"100 K": 0.161, "150 K": 0.177, "200 K": 0.186, "250 K": 0.19, "300 K": 0.193, "400 K": 0.196, "500 K": 0.198, "600 K": 0.199}}, "dielectric_response": {"method": "Perturbation theory in r²SCAN+rVV10 by our DFT code, on one shifted k-point, with the ions' part from the harmonic modes at Γ. One soft mode can dominate that part in a cell.", "known_error": "These weren't checked against measurements, and defect levels in a quenched cell's gap can inflate them. In 99 chalcogenide cells the electronic constant was a median 6% above that of a method in VASP, and the static one 9%.", "electronic_dielectric_constant": 5.37, "static_dielectric_constant": 6.86, "mean_born_charges_e": {"As": 1.85, "Ge": 2.67, "S": -0.82}}, "run_times": ["r²SCAN+rVV10 relaxation, perturbation theory with a field and Allen–Feldman sums in our DFT code (103 atoms): 592 s on 16 vCPUs (AMD EPYC)."]}